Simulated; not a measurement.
{"formula": "Zn2Sc2O5", "space_group": "R3m", "property": "spin–orbit splittings at the band edges", "method": {"name": "r²SCAN with spin–orbit coupling", "program": "dft", "known_error": "In our tests on 11 semiconductors with no atom heavier than tellurium, r²SCAN's split-off energies were typically 5% under the measured ones (in Carrier and Wei, arXiv:cond-mat/0403409), while its gaps are usually too narrow, and its spin splittings have had only one test against measurement (Sakano et al., arXiv:1205.3005)."}, "notes": ["The bands, and so the gap, were made self-consistent with spin–orbit coupling, with no atom moved.", "Coordinates of k are in the reciprocal axes of the conventional cell.", "The remaining notes are on the crystal's structure and ground state.", "The gap in r²SCAN is typically 20 to 30% too narrow, by our tests."], "values": {"r²SCAN_gap_without_the_coupling_eV": 3.04, "r²SCAN_gap_with_the_coupling_eV": 3.02, "valence_top_at": "Γ", "conduction_bottom_at": "near k = (0.33, 0.33, 0)", "valence_spin_splitting_meV": 0, "valence_spin_splitting_coefficient_α_eV_Å": "under 0.05", "conduction_spin_splitting_meV": 15}, "structure": {"cell": {"a": 3.341, "c": 34.065}, "sites": [["Zn", "3a", 0, 0, 0], ["Zn", "3a", 0, 0, 0.1607], ["Sc", "3a", 0, 0, 0.4138], ["Sc", "3a", 0, 0, 0.5801], ["O", "3a", 0, 0, 0.0808], ["O", "3a", 0, 0, 0.2181], ["O", "3a", 0, 0, 0.3516], ["O", "3a", 0, 0, 0.4765], ["O", "3a", 0, 0, 0.9427]], "relaxed_in": "r²SCAN", "starting_structure": "a calculated one from the Alexandria database"}, "ground_state": {"method": "r²SCAN", "program": "dft", "energy_above_hull_meV_per_atom": 106, "magnetic_order": "none"}, "notes_on_the_results": {"notes": ["Without the coupling, neither edge is a threefold level that lies clear of the other bands, so no split-off energy is given.", "Spins at the valence edge: the band's two branches lie within 1 meV of each other. Near Γ they have no splitting that is linear in k, or one with a coefficient under 0.05 eV Å.", "Spins at the conduction edge: the band's two branches lie 15 meV apart, with their spins along [0 0 1]. The edge is a valley away from the k-points at which time reversal makes them meet, so it has no linear coefficient."]}, "run_times": {"this_property": ["r²SCAN+SOC single point with band energies (9 atoms, 100 k-points, with a search for the band edges over many further k-points): 14 s on 16 vCPUs (AMD EPYC)."]}}